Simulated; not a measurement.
{"formula": "Sr3Ag3Al8", "space_group": "Immm", "property": "electric field gradients and quadrupole couplings", "method": {"name": "r²SCAN", "program": "dft", "known_error": "In our tests on 74 crystals, 83 quadrupole couplings of various elements lay typically 10% from the measured ones, and within 25% four times in five, though small ones can be far off."}, "notes": ["The gradients are for atoms at rest. Vzz is the tensor's principal value of largest size. A coupling is the size of eQVzz/h, for the isotope's tabulated quadrupole moment Q (Stone, IAEA, INDC(NDS)-0833, 2021). A site's number counts its element's sites in the structure's order."], "caution": "Some of these results are doubtful; see the notes after them.", "structure": {"cell": {"a": 4.52, "b": 10.354, "c": 12.999}, "sites": [["Sr", "2a", 0, 0, 0], ["Sr", "4i", 0, 0, 0.3084], ["Ag", "2d", 0.5, 0, 0.5], ["Ag", "4h", 0, 0.2161, 0.5], ["Al", "8l", 0, 0.2796, 0.128], ["Al", "8l", 0, 0.3627, 0.3321]], "relaxed_in": "r²SCAN", "starting_structure": "a guess, made by putting other elements into a known structure and scaling its cell"}, "values": {"sites": {"Sr1": {"Vzz_1e21_V_per_m2": 2.44, "asymmetry": 0.4, "isotope": "87Sr", "quadrupole_coupling_size_MHz": 18.0, "highest_NQR_line_MHz": 2.95}, "Sr2": {"Vzz_1e21_V_per_m2": 1.91, "asymmetry": 0.51, "isotope": "87Sr", "quadrupole_coupling_size_MHz": 14.1, "highest_NQR_line_MHz": 2.3}, "Ag1": {"Vzz_1e21_V_per_m2": -3.38, "asymmetry": 0.62}, "Ag2": {"Vzz_1e21_V_per_m2": 4.58, "asymmetry": 0.57}, "Al1": {"Vzz_1e21_V_per_m2": 1.54, "asymmetry": 0.65, "Vzz_axis": "at 72° to its shortest bond (to Al)", "isotope": "27Al", "quadrupole_coupling_size_MHz": 5.44, "highest_NQR_line_MHz": 1.53}, "Al2": {"Vzz_1e21_V_per_m2": 0.98, "asymmetry": 0.34, "Vzz_axis": "at 86° to its shortest bond (to Ag)", "isotope": "27Al", "quadrupole_coupling_size_MHz": 3.48, "highest_NQR_line_MHz": 1.02}}}, "ground_state": {"method": "r²SCAN", "program": "dft", "energy_above_hull_meV_per_atom": 53, "magnetic_order": "none"}, "notes_on_the_results": {"notes": ["By Löwdin's projections, Al1's p orbital along the axis of Vzz holds 0.72 electrons, and the two across it 0.81 each on average; Al2's p orbital along the axis of Vzz holds 0.70 electrons, and the two across it 0.77 each on average. These counts move charge from anions to cations, so they compare only between sites with like neighbours, and to about 0.03 electron. In our tests an imbalance of under 0.2 electron followed the gradient poorly.", "At Sr1, Sr2, Ag1 and Ag2, a coarser mesh of k-points may change the gradient by up to a quarter, or by 0.04 × 10²¹ V/m² where it is small."]}, "run_times": {"this_property": ["r²SCAN single point with electric field gradients, 2 runs (14 atoms): 7 s (288 k-points) and 8 s (648 k-points) on 16 vCPUs (AMD EPYC).", "r²SCAN single point (14 atoms, 288 k-points): 11 s on 16 vCPUs (AMD EPYC).", "Together these used 6.9 vCPU-minutes."]}}